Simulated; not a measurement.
{"formula": "Sc6CSb2", "space_group": "Fm-3m", "property": "magnetic ground state among collinear orders", "method": {"name": "r²SCAN", "program": "dft", "known_error": "On metals with no moment on V to Ni or in an f shell in our tests, it told rightly whether a magnet has a net moment or is an antiferromagnet in 4 of 7, gave moments to 7 of 18 that have no magnetic order, and made weak magnets' moments several times too large. Its competing phases and elements may have used any of our builds. Put on one zero, their energies agreed within 0.13 meV per atom in nine of ten, but about one magnetic run in fifty ended in another state."}, "notes": ["The moments are spins alone, and a site's is that within a sphere whose radius is about 0.4 of its atom's shortest bond.", "The values with spin–orbit coupling rest on a further run, with no atom moved and the spins started along c. All the others leave it out."], "caution": "Some of these results are doubtful; see the notes after them.", "values": {"magnetic_order": "ferromagnetic", "kind_of_order_is_decided_in_this_method": false, "net_moment_μB_per_formula_unit": 4.05, "magnetisation_T": 0.26, "site_moments_μB": {"Sc": 0.3, "C": -0.1, "Sb": -0.05}, "spin_polarisation_at_fermi_level_percent": -38, "with_spin_orbit": {"sizes_of_spin_moments_μB": {"Sc": 0.3}, "net_spin_moment_μB_per_formula_unit": 4.12}, "without_it_on_the_same_k_points": {"sizes_of_spin_moments_μB": {"Sc": 0.3}, "net_spin_moment_μB_per_formula_unit": 4.12}, "list_of_orders": [{"order": "parallel spins", "energy_meV_per_magnetic_atom": 0}, {"order": "spins opposed in 1/4 of the Sc–Sc pairs at 3.19 Å (0.2 μB on Sc)", "energy_meV_per_magnetic_atom": 3.1}, {"order": "spins opposed in 1/3 of the Sc–Sc pairs at 3.19 Å (0.2 μB on only 2/3 of the Sc)", "energy_meV_per_magnetic_atom": 16.2}, {"order": "no moments", "energy_meV_per_magnetic_atom": 16.9}]}, "structure": {"cell": {"a": 9.017}, "sites": [["Sc", "24e", 0.2496, 0, 0], ["C", "4a", 0, 0, 0], ["Sb", "8c", 0.25, 0.25, 0.25]], "relaxed_in": "r²SCAN", "starting_structure": "a calculated one from the Alexandria database"}, "ground_state": {"method": "r²SCAN", "program": "dft", "energy_above_hull_meV_per_atom": 76}, "notes_on_the_results": {"notes": ["By their coarse meshes of k-points, the list's energies can be several meV off.", "The polarisation is averaged over about 0.1 eV, and is negative since it favours the minority spin.", "The magnetic order is undecided, since the lowest states are too close to rank with confidence. One of them has opposed spins and no net moment, and the values are for another. DFT often gives a metal weak moments that the real one lacks, so this one's may not be real.", "This is the lowest state found from nine collinear starts. The list's distances and energies, per Sc, are from rougher runs with fewer k-points, on the structure relaxed from parallel spins. With the two compared states relaxed and with the full k-points, the best other state lies 0.7 meV per Sc higher. The best other state turns over less often than the simplest orders do, as with two layers up and two down, or unevenly, as with one spin in four. None of those simplest orders was found below the state without moments. Against parallel spins, that lies at +10.6 meV per Sc with the full k-points."]}}